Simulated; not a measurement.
{"formula": "RbAl(SO4)2", "space_group": "P-3m1", "property": "band gap under pressure", "method": {"name": "r²SCAN, from cells of slightly less and more volume with the shape and atoms relaxed, at 0 K", "program": "dft", "known_error": "In our tests of r²SCAN on nine mostly stiff crystals without moments, the gap's dE/d ln V was on average 1.0 eV from the measured one and its dE/dP 7 meV per GPa, though a soft crystal's error per GPa can be many times that."}, "notes": ["The remaining notes are on the crystal's structure and ground state.", "The gap in r²SCAN is typically 20 to 30% too narrow, by our tests."], "caution": "Some of these results are doubtful; see the notes after them.", "values": {"gap_slope_with_pressure_meV_per_GPa": 143, "gap_slope_with_log_volume_eV": -4.3, "least_direct_gap_slope_with_log_volume_eV": -4.33, "hydrostatic_bulk_modulus_GPa": 29.9}, "structure": {"cell": {"a": 4.993, "c": 7.994}, "sites": [["Rb", "1a", 0, 0, 0], ["Al", "1b", 0, 0, 0.5], ["S", "2d", "1/3", "2/3", 0.297], ["O", "2d", "1/3", "2/3", 0.1159], ["O", "6i", 0.1727, 0.8273, 0.359]], "relaxed_in": "r²SCAN", "starting_structure": "a calculated one from the Materials Cloud three-dimensional crystals database, as copied in the data set Massive Atomic Diversity"}, "ground_state": {"method": "r²SCAN", "program": "dft", "energy_above_hull_meV_per_atom": 35, "band_gap_eV": 6.49, "magnetic_order": "none"}, "notes_on_the_results": {"notes": ["With 2% less and more volume (steps of 0.02 in ln V), and the shape and atoms relaxed, the pressure changes by +0.64 and −0.56 GPa, which is a bulk modulus of 29.9 GPa. Each 1% of volume changes a by 0.07% and c by 0.86%.", "The r²SCAN gap changes by +84 meV when squeezed and by −88 meV when stretched, so dE/d ln V is −4.30 eV and dE/dP is 143.5 meV per GPa.", "The least direct gap changes by +85 meV when squeezed and by −88 meV when stretched, so its dE/d ln V is −4.33 eV and its dE/dP is 144.7 meV per GPa.", "A small strain leads to a lower energy, so the structure may be unstable, and these results are for it with its symmetry kept.", "The remaining notes are on the crystal's structure and ground state.", "The crystal lies 35 meV per atom above another structure of this formula, one from OQMD in space group P-3."]}, "run_times": {"this_property": ["r²SCAN relaxation in a fixed cell, 5 runs (12 atoms, 288 k-points): from 6 s (2 steps) to 14 s (5 steps) on 16 vCPUs (AMD EPYC), summing to 47 s.", "r²SCAN single point with band energies, 3 runs (12 atoms, 75 k-points, bands at 24 k-points): 8 s each on 4 vCPUs (AMD EPYC), summing to 24 s.", "Together these used 14 vCPU-minutes."]}}